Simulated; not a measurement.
{"formula": "RbPu2F8", "space_group": "C2/m", "property": "plasma frequency and Fermi velocity", "method": {"name": "r²SCAN+U (U = 1 eV on Pu)", "program": "The DFT code and BoltzTraP2 26.3.1", "known_error": "In our tests on 28 metals, its plasma frequencies missed the measured ones by 13% in the median and were mostly too high, most of all in the magnets Fe and FeSn, at 1.7 and 2.6 times the measured."}, "notes": ["BoltzTraP2 interpolated the bands from 938 irreducible k-points. The sums over the Fermi surface are at 300 K, without spin–orbit coupling. The plasma frequency is Drude's, unscreened. All electrons are taken to have one mean free path λ, which isn't calculated. Correlations that make electrons heavier are left out.", "In reality an actinide's 5f bands are much changed by spin–orbit coupling and by correlation, which are left out, so these figures are only a rough guide wherever those bands reach the Fermi level.", "These figures depend on the U, and this method can leave a real Mott insulator metallic.", "These are the figures of the magnetic order that is given, and can change much with that order.", "The remaining notes are on the crystal's structure and ground state.", "r²SCAN+U can choose the wrong magnetic order, or give one to a crystal that really has none."], "caution": "Some of these results are doubtful; see the notes after them.", "structure": {"cell": {"a": 7.136, "b": 11.02, "c": 4.433, "beta": 98.58}, "sites": [["Rb", "2a", 0, 0, 0], ["Pu", "4h", 0, 0.3244, 0.5], ["F", "4g", 0, 0.2647, 0], ["F", "4i", 0.3951, 0, 0.2407], ["F", "8j", 0.1904, 0.1479, 0.5725]], "relaxed_in": "r²SCAN+U (U = 1 eV on Pu)", "starting_structure": "a calculated one from the Alexandria database"}, "values": {"plasma_frequency_eV": 0.21, "rms_fermi_velocity_1e5_m_per_s": 0.19, "resistivity_times_mean_free_path_1e-16_ohm_m2": 220, "lowest_plasma_frequency_eV": 0.15, "highest_plasma_frequency_eV": 0.27, "resistivity_times_mean_free_path_along_best_axis_1e-16_ohm_m2": 147, "resistivity_times_mean_free_path_along_worst_axis_1e-16_ohm_m2": 344, "spin_polarisation_of_current_percent": 100}, "ground_state": {"method": "r²SCAN+U", "program": "dft", "energy_above_hull_meV_per_atom": 0, "magnetic_order": "ferromagnetic", "kind_of_order_is_decided_in_this_method": false}, "notes_on_the_results": {"notes": ["The plasma frequency is 0.27 eV along b, 0.20 at 8° from c and 0.15 at 8° from the normal to the bc plane, with a root mean square of 0.21.", "The resistivity times λ is 147 × 10⁻¹⁶ Ω m² along b, 255 at 11° from c and 344 at 11° from the normal to the bc plane, with a harmonic mean of 220.", "The mean plasma frequency is 0.21 eV for the majority spin and 0.00 eV for the minority spin, which add in squares. In these sums the two spins have 0.75 and 0.00 states per eV and atom. With one relaxation time, the current's spin polarisation is 100%, in favour of the majority spin.", "A plasma frequency under 0.2 eV may be mostly the k-mesh's noise.", "The remaining notes are on the crystal's structure and ground state.", "The ground state's moments on plutonium are the spins alone, without the orbital moments that spin–orbit coupling brings. The real moments on plutonium, and their order, may be quite different, or they may vanish.", "The magnetic order is undecided, since the lowest states are too close to rank with confidence.", "An order of the f orbitals shifts atoms by up to 0.03 Å, which is averaged out in the structure that is given.", "The ground state's Fermi level lies about 0.1 eV above a gap of about 1.4 eV, with 1 electron between them for every 11 atoms, and less than 0.1 eV below a gap of about 0.7 eV, with 1 hole between them for every 11 atoms.", "The crystal comes out as a metal with its U, which suits insulators: a U favours moments, and an order of charges or orbitals that would open a gap can be missed."]}, "run_times": {"this_property": ["r²SCAN+U single point with band energies, 5 runs (11 atoms, 588 k-points, spin-polarised): from 87 s (bands at 320 k-points) to 6.2 min (bands at 938 k-points) on 16 vCPUs, summing to 16 min.", "BoltzTraP2, band interpolation and Boltzmann transport, 3 runs (11 atoms, 2 bands): from 2 s (144 irreducible k-points) to 4 s (938 irreducible k-points) on 4 vCPUs (AMD EPYC), summing to 9 s.", "Together these used 4.3 vCPU-hours."]}}